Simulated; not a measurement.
{"formula": "LiSrCuF6", "space_group": "P312", "property": "band gap", "method": {"name": "HSE06, without phonons or spin–orbit coupling", "program": "dft", "known_error": "In our tests on 44 magnetic insulators of 3d metals, HSE06 missed the measured gap, mostly an edge of absorption, by 0.7 eV on average, and was usually too wide."}, "notes": ["The least direct gap is taken within one spin.", "HSE06's band edges were sought on its k-mesh, at points where the ground state's bands lie at or near their edges, and where its own levels pointed to a narrower gap. So a place that symmetry doesn't fix is usually taken from those bands, and is only rough.", "Excitations within a partly filled d shell can absorb light far below this gap.", "Coordinates of k are in the reciprocal axes of the conventional cell.", "The remaining notes are on the crystal's structure and ground state.", "r²SCAN can choose the wrong magnetic order, or give one to a crystal that really has none."], "caution": "The crystal's structure or ground state is in some doubt; see the notes after the results.", "values": {"band_gap_eV": 4.14, "gap_type": "between opposite spins", "valence_top_at": "near k = (0.66, −0.32, 0.17)", "conduction_bottom_at": "near k = (0.34, 0.32, 0.16)", "least_direct_gap_eV": 4.46, "least_direct_gap_at": "near k = (0.33, 0.33, 0.08)"}, "structure": {"cell": {"a": 5.111, "c": 5.21}, "sites": [["Li", "1a", 0, 0, 0], ["Sr", "1d", "1/3", "2/3", 0.5], ["Cu", "1e", "2/3", "1/3", 0], ["F", "6l", 0.3505, 0.0449, 0.7927]], "relaxed_in": "r²SCAN", "starting_structure": "a calculated one from the Alexandria database"}, "ground_state": {"method": "r²SCAN", "program": "dft", "energy_above_hull_meV_per_atom": 0, "band_gap_eV": 2.11, "magnetic_order": "ferromagnetic", "kind_of_order_is_decided_in_this_method": false}, "notes_on_the_results": {"notes": ["The valence top is in the majority spin, and the conduction bottom in the other.", "The remaining notes are on the crystal's structure and ground state.", "The magnetic order is undecided, since the lowest states are too close to rank with confidence.", "The gap depends on the order: in r²SCAN and on the same k-points, another state, with opposed spins and no net moment, has a gap that is 0.08 eV wider."]}, "run_times": {"this_property": ["HSE06 single point with band energies (9 atoms, 4×4×4 k-mesh, bands at 4 k-points, spin-polarised): 29 s on 16 vCPUs (AMD EPYC)."]}}